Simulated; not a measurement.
{"material": "amorphous SiO₂/largely crystalline HfO₂ with an oxide layer of 75% Tl and 25% Al", "family": "dipole layers between amorphous silica and largely crystalline hafnia", "design": {"dopant": "Al", "codopant": "Tl", "share": 75}, "added_cations_1e14_per_cm2": {"Al": 1.81, "Tl": 5.44}, "method": "Learned potentials made this structure. NEP89 quenched the two films, and PET-MAD relaxed them, and then, with every mass set to 25 u, melted the middle of the stack at 5000 K, held it at 3200 K for 4.5 ps, cooled it to 1400 K in 9 ps and then to 100 K, and relaxed it. r²SCAN at 500 eV (PAW, Γ point, dipole correction) then relaxed it for up to 12 steps, towards 0.12 eV/Å. Atoms tagged 0 stayed where the potentials put them, and those tagged 2 moved as one body. The undoped stacks' and crystalline oxides' values were calculated beforehand in the DFT code, with the same PAW files. A threshold shift is the vacuum step of a blank, which is the same stack with a layer of HfO₂, less this stack's.", "check_against_measurements": "This method missed its check: for six elements, differences between mean shifts were 0.32 V off, where 0.25 was allowed and predicting no change gives 0.44. That supports a large change's direction, and not its size. The other quantities are unchecked. Measured with Al alone, in other stacks: +40 mV for each 10¹⁴/cm² (Suarez-Segovia et al., IEEE Electron Device Letters), and +0.12 V for 0.56 nm of its oxide (Zheng et al., IEEE Transactions on Electron Devices, 2022). No measured shift was compared for Tl.", "limits": "There is no silicon channel, gate metal or fixed charge, and the layer was put at the interface by hand. The potentials have no explicit long-range electrostatics. PET-MAD's energies favour large dipoles more than r²SCAN's do, so it probably exaggerates differences between layers. The slab's free faces can set its gap. The melt's height is fixed by an assumed volume for each oxide, which the added thickness mostly repeats.", "note": "This is one small glass. Its step scatters from glass to glass by 0.6 to 1.2 V, depending on the layer, so only the mean of many is a prediction. A state's shares are as the DFT code divides it among the atoms, and another division would give other shares.", "zero_of_the_shifts": "The blank only adds HfO₂ to HfO₂, which should shift nothing, yet its vacuum step lies 0.26 ± 0.05 V from that of the stack with no layer, for an unknown cause. So the zero of these shifts is unsure by about that much, and those from the blank were mostly more negative than the measured ones.", "threshold_shift_of_all_cells_V": {"mean": -1.077, "standard_error": 0.091, "cells": 123, "mean_from_the_stack_with_no_layer": -0.815}, "r2SCAN": {"vacuum_step_hafnia_less_silica_eV": 0.233, "slab_gap_eV": 3.162, "highest_filled_state_shares": {"O": 0.95, "Si": 0.0, "Hf": 0.05, "Al": 0.0, "Tl": 0.0}, "lowest_empty_state_shares": {"O": 0.3, "Si": 0.02, "Hf": 0.02, "Al": 0.0, "Tl": 0.66}, "threshold_shift_V": -1.648, "largest_force_left_eV_per_angstrom": 0.093, "dopants": {"Al": {"effective_coordination_number": 3.93, "oxygen_bond_angstrom": 1.767, "share_of_its_oxygens_on_Si": 0.25, "share_of_its_oxygens_on_Hf": 0.88}, "Tl": {"effective_coordination_number": 2.73, "oxygen_bond_angstrom": 2.558, "share_of_its_oxygens_on_Si": 0.44, "share_of_its_oxygens_on_Hf": 0.75}}, "Si_O_Si_bridges": 44, "oxygens_on_one_Si": 8, "O_O_bonds": 0}, "structure_from_the_learned_potentials": {"cell_angstrom": [10.5, 10.5, 29.0], "elements": "O O O O O Si Si O Si Si Si O Si Si O O O Si O Si Si O O Si Si Si O O O O O Si O O O O O O O O Si O O O Si O O O O O O O O Si O O O Si Si O Si Si Si O Si O Si O O O O O Hf O O O Hf O Hf O O O O O O O Hf O O O Hf Hf O O O O Hf O O O O O O Hf Hf O Hf O Hf O O Hf O O Hf Hf O O Hf O Hf O Hf O Hf O Hf O O Hf O Hf O O Hf O O O O O O O Hf Hf Al Al O O Tl Tl Tl O O Tl Tl O O Tl", "tags": "10101100000011110010110100110001001100111010000101011100101101001011011021122222121211221221222121211111111222211122211221121112221212122121121111111111111111", "positions_angstrom": [[9.577, 7.795, 10.398], [6.463, 9.793, 5.272], [8.484, 6.294, 12.115], [7.145, 3.904, 5.653], [6.261, 5.228, 12.755], [9.283, 0.965, 9.0], [5.062, 9.721, 6.11], [4.737, 3.018, 6.196], [2.286, 0.317, 6.19], [1.471, 7.931, 7.459], [6.609, 5.971, 8.546], [3.157, 4.156, 7.926], [2.305, 6.239, 11.394], [9.682, 6.308, 11.031], [1.127, 8.289, 8.984], [2.886, 6.241, 12.907], [5.326, 6.929, 8.171], [5.747, 4.28, 6.388], [2.951, 7.469, 10.55], [3.699, 2.698, 7.386], [0.204, 8.929, 10.135], [3.071, 10.35, 9.665], [3.79, 0.089, 5.554], [2.413, 5.813, 14.452], [8.681, 3.822, 6.221], [6.807, 9.943, 8.54], [9.877, 10.268, 9.886], [4.165, 9.304, 11.699], [4.597, 8.189, 6.001], [6.177, 4.528, 7.939], [0.676, 4.201, 8.565], [3.596, 1.43, 9.869], [8.748, 3.639, 7.841], [8.982, 10.395, 5.333], [0.67, 6.211, 11.638], [6.722, 5.874, 10.155], [1.889, 9.407, 6.902], [8.011, 6.479, 7.825], [9.626, 2.346, 9.797], [7.653, 0.812, 8.925], [2.16, 3.96, 9.219], [4.516, 2.015, 8.605], [0.968, 6.441, 14.906], [9.978, 0.842, 7.55], [9.97, 1.032, 5.934], [5.452, 10.163, 7.65], [8.366, 7.775, 5.51], [2.269, 2.436, 9.793], [2.732, 6.909, 7.207], [1.326, 9.26, 11.288], [0.962, 0.732, 5.326], [4.216, 9.158, 15.036], [4.437, 1.608, 11.193], [2.89, 9.114, 10.744], [9.45, 2.54, 5.574], [2.49, 1.681, 7.064], [6.208, 7.717, 11.979], [7.912, 9.303, 5.851], [5.774, 9.235, 11.524], [6.352, 9.374, 9.991], [9.066, 6.73, 6.565], [6.898, 6.293, 11.711], [4.341, 6.862, 6.861], [4.889, 5.607, 5.956], [6.47, 5.46, 14.381], [9.337, 5.275, 5.883], [9.718, 3.813, 9.103], [3.4, 6.524, 15.59], [0.046, 7.358, 6.895], [2.556, 4.941, 10.45], [9.348, 5.012, 10.114], [7.828, 9.237, 7.485], [9.617, 9.365, 22.188], [4.519, 7.631, 17.684], [2.102, 8.418, 17.327], [0.23, 0.616, 21.908], [6.948, 7.615, 23.279], [5.797, 2.365, 23.718], [4.358, 2.363, 22.198], [2.989, 9.357, 23.66], [9.421, 9.528, 20.064], [0.545, 5.866, 23.724], [3.781, 2.368, 19.984], [5.798, 5.869, 23.718], [8.944, 7.025, 16.339], [1.486, 0.907, 18.351], [6.949, 4.116, 23.284], [2.988, 5.86, 23.672], [1.8, 9.243, 19.769], [0.23, 4.114, 21.911], [9.614, 2.366, 22.19], [0.511, 9.674, 18.213], [2.952, 0.614, 21.713], [5.477, 4.113, 21.902], [2.989, 2.356, 23.677], [4.356, 9.26, 19.979], [9.616, 5.866, 22.187], [4.012, 4.144, 17.753], [0.545, 2.363, 23.728], [1.166, 3.664, 19.033], [9.759, 2.246, 20.189], [6.455, 9.694, 16.406], [6.545, 0.534, 19.153], [5.624, 9.539, 18.3], [6.14, 9.037, 14.487], [6.811, 5.375, 17.439], [8.457, 8.949, 16.554], [5.479, 7.612, 21.892], [4.36, 5.862, 22.197], [2.955, 7.601, 21.712], [8.236, 2.369, 23.656], [8.668, 7.648, 19.668], [2.301, 4.222, 14.484], [3.996, 5.925, 20.052], [1.697, 7.611, 23.297], [1.696, 4.11, 23.304], [8.205, 4.115, 21.699], [9.14, 0.031, 17.746], [0.525, 6.796, 16.901], [8.205, 0.62, 21.699], [6.946, 0.616, 23.281], [10.241, 7.744, 18.513], [3.039, 0.496, 19.549], [8.236, 9.366, 23.648], [2.962, 4.202, 19.485], [9.311, 5.752, 20.016], [8.436, 0.949, 19.42], [2.953, 4.103, 21.72], [0.546, 9.363, 23.725], [4.362, 9.362, 22.19], [1.931, 6.132, 18.403], [1.698, 0.611, 23.299], [6.332, 10.126, 12.724], [0.233, 7.616, 21.903], [4.94, 5.614, 16.933], [5.797, 9.365, 23.711], [8.237, 5.869, 23.651], [0.023, 8.991, 16.277], [8.207, 7.613, 21.696], [5.294, 4.671, 15.161], [7.334, 8.26, 18.389], [5.475, 0.615, 21.896], [9.734, 3.962, 19.084], [2.967, 7.591, 19.353], [8.299, 5.424, 16.526], [3.482, 8.209, 16.258], [4.073, 0.215, 17.83], [8.277, 2.728, 18.323], [2.63, 1.893, 16.43], [6.611, 2.414, 11.117], [0.01, 9.687, 13.935], [9.874, 4.915, 17.213], [7.894, 4.868, 14.896], [10.302, 4.088, 13.918], [6.308, 2.353, 16.977], [8.187, 9.283, 14.639], [6.286, 7.036, 14.78], [4.121, 2.784, 13.637]]}, "structure_after_r2SCAN": {"cell_angstrom": [10.5, 10.5, 29.0], "elements": "O O O O O Si Si O Si Si Si O Si Si O O O Si O Si Si O O Si Si Si O O O O O Si O O O O O O O O Si O O O Si O O O O O O O O Si O O O Si Si O Si Si Si O Si O Si O O O O O Hf O O O Hf O Hf O O O O O O O Hf O O O Hf Hf O O O O Hf O O O O O O Hf Hf O Hf O Hf O O Hf O O Hf Hf O O Hf O Hf O Hf O Hf O Hf O O Hf O Hf O O Hf O O O O O O O Hf Hf Al Al O O Tl Tl Tl O O Tl Tl O O Tl", "tags": "10101100000011110010110100110001001100111010000101011100101101001011011021122222121211221221222121211111111222211122211221121112221212122121121111111111111111", "positions_angstrom": [[9.62, 7.792, 10.415], [6.463, 9.793, 5.272], [8.507, 6.321, 12.124], [7.145, 3.904, 5.653], [6.395, 4.992, 12.642], [9.291, 0.958, 9.01], [5.062, 9.721, 6.11], [4.737, 3.018, 6.196], [2.286, 0.317, 6.19], [1.471, 7.931, 7.459], [6.609, 5.971, 8.546], [3.157, 4.156, 7.926], [2.346, 6.224, 11.382], [9.728, 6.31, 11.074], [1.153, 8.295, 8.986], [3.012, 6.098, 12.842], [5.326, 6.929, 8.171], [5.747, 4.28, 6.388], [2.979, 7.493, 10.58], [3.699, 2.698, 7.386], [0.239, 8.927, 10.153], [3.108, 10.378, 9.704], [3.79, 0.089, 5.554], [2.669, 5.386, 14.298], [8.681, 3.822, 6.221], [6.807, 9.943, 8.54], [9.911, 10.264, 9.879], [4.224, 9.314, 11.706], [4.597, 8.189, 6.001], [6.177, 4.528, 7.939], [0.676, 4.201, 8.565], [3.652, 1.46, 9.906], [8.748, 3.639, 7.841], [8.982, 10.395, 5.333], [0.724, 6.236, 11.653], [6.756, 5.887, 10.136], [1.889, 9.407, 6.902], [8.011, 6.479, 7.825], [9.627, 2.347, 9.794], [7.66, 0.793, 8.946], [2.164, 3.956, 9.215], [4.516, 2.015, 8.605], [1.183, 5.78, 14.845], [9.978, 0.842, 7.55], [9.97, 1.032, 5.934], [5.452, 10.163, 7.65], [8.366, 7.775, 5.51], [2.308, 2.449, 9.821], [2.732, 6.909, 7.207], [1.358, 9.281, 11.304], [0.962, 0.732, 5.326], [4.435, 8.708, 14.923], [4.532, 1.628, 11.198], [2.926, 9.133, 10.771], [9.45, 2.54, 5.574], [2.49, 1.681, 7.064], [6.163, 7.586, 12.032], [7.912, 9.303, 5.851], [5.817, 9.124, 11.512], [6.377, 9.287, 9.972], [9.066, 6.73, 6.565], [6.938, 6.193, 11.71], [4.341, 6.862, 6.861], [4.889, 5.607, 5.956], [6.696, 5.078, 14.275], [9.337, 5.275, 5.883], [9.717, 3.822, 9.112], [3.632, 6.058, 15.47], [0.046, 7.358, 6.895], [2.572, 4.978, 10.382], [9.379, 5.017, 10.139], [7.828, 9.237, 7.485], [9.881, 8.844, 22.056], [4.754, 7.143, 17.564], [2.319, 7.905, 17.176], [0.494, 0.095, 21.777], [7.213, 7.094, 23.147], [6.061, 1.844, 23.586], [4.622, 1.843, 22.067], [3.253, 8.836, 23.529], [9.666, 9.004, 19.929], [0.809, 5.345, 23.592], [4.02, 1.843, 19.834], [6.062, 5.348, 23.586], [9.197, 6.517, 16.184], [1.732, 0.39, 18.232], [7.213, 3.595, 23.152], [3.252, 5.339, 23.54], [2.043, 8.717, 19.63], [0.495, 3.593, 21.78], [9.878, 1.845, 22.059], [0.754, 9.158, 18.075], [3.216, 0.093, 21.581], [5.742, 3.593, 21.77], [3.253, 1.835, 23.545], [4.611, 8.75, 19.851], [9.88, 5.345, 22.055], [4.24, 3.622, 17.606], [0.81, 1.842, 23.596], [1.416, 3.148, 18.87], [10.029, 1.713, 20.051], [6.694, 9.208, 16.295], [6.789, 0.042, 19.017], [5.884, 9.036, 18.187], [6.353, 8.638, 14.376], [7.046, 4.875, 17.284], [8.697, 8.428, 16.419], [5.743, 7.091, 21.761], [4.624, 5.341, 22.066], [3.219, 7.081, 21.581], [8.5, 1.848, 23.524], [8.909, 7.126, 19.54], [2.7, 3.799, 14.147], [4.267, 5.402, 19.908], [1.961, 7.09, 23.166], [1.96, 3.59, 23.172], [8.469, 3.594, 21.567], [9.38, -0.488, 17.613], [0.78, 6.285, 16.783], [8.469, 0.099, 21.567], [7.21, 0.095, 23.15], [10.438, 7.253, 18.337], [3.277, -0.028, 19.442], [8.5, 8.845, 23.517], [3.206, 3.678, 19.356], [9.586, 5.243, 19.874], [8.689, 0.417, 19.308], [3.217, 3.582, 21.588], [0.81, 8.842, 23.593], [4.626, 8.841, 22.058], [2.164, 5.639, 18.308], [1.962, 0.091, 23.168], [6.486, 9.964, 12.698], [0.497, 7.095, 21.772], [5.161, 5.13, 16.841], [6.062, 8.844, 23.58], [8.501, 5.348, 23.519], [0.256, 8.515, 16.108], [8.471, 7.092, 21.564], [5.521, 4.268, 15.032], [7.568, 7.747, 18.27], [5.74, 0.095, 21.765], [9.982, 3.434, 18.972], [3.226, 7.068, 19.258], [8.534, 4.928, 16.368], [3.726, 7.733, 16.146], [4.304, -0.309, 17.697], [8.54, 2.199, 18.193], [2.918, 1.203, 16.324], [6.866, 1.965, 11.647], [0.106, 9.763, 14.01], [10.098, 4.382, 17.067], [8.111, 4.424, 14.717], [10.782, 3.218, 14.511], [6.568, 1.883, 16.923], [8.413, 8.874, 14.502], [6.552, 6.647, 14.706], [4.434, 2.257, 13.745]]}, "run_times": ["melt and quench of 2 cells with the learned potential PET-MAD, 64 runs (158 atoms): 2,006 to 5,754 s each on 4 vCPUs (AMD EPYC, Intel Xeon).", "r²SCAN relaxation, 123 runs (158 atoms): 98 to 1,261 s each on 16 vCPUs (AMD EPYC, Intel Xeon).", "HSE06 single point, 4 runs (158 atoms): 378 to 661 s each on 16 vCPUs (AMD EPYC, Intel Xeon)."]}